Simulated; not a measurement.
{"property": "formation energy and charge levels of a defect in a 2D semiconductor or insulator", "host": "monolayer WS₂ (2H)", "formula": "WS2", "defect": "a vacancy on a site of S beside a vacancy on a site of S across the layer", "symbol": "v_S–v_S(across)", "series": ["Atoms on a site of S, beside a vacancy on a site of S across the layer, in monolayer WS₂, with what is put in changing", "Monolayers with a vacancy on the site of an anion beside a vacancy on the site of an anion across the layer, with the host changing"], "method": "Plane-wave PAW DFT in our DFT code, on a free-standing monolayer that repeats only in its plane, with no symmetry and no vibrations. r²SCAN+rVV10 made 53 rough relaxations in a cell of 48 sites at one k-point, from different sites, remade bonds, random moves and net spins, and from the lowest neutral shapes among 120 relaxations in the learned potential PET-MAD and in another. r²SCAN+rVV10 relaxed the lowest few at each charge in the main cell of 108 sites at Γ, and HSE06, which has no dispersion here, relaxed the lowest few of those, and each charge's shape at the next. r²SCAN+rVV10 also tried HSE06's lowest. rev-vdW-DF2 relaxed only r²SCAN+rVV10's lowest, or failing that HSE06's. Each of these three functionals has its own lattice, which is held. Forces were brought under 0.025 eV/Å. The charges from −2 to +2 were tried. The screened hybrid is a single point on HSE06's structure. It is r²SCAN with a share of exact exchange that follows the sheet's calculated screening, from 7% at short range to 100% at long range. Spin–orbit coupling is only in the values that name it, which are single points with any moment along the normal. Each listed charge's lowest state in the main cell was tested by our DFT code's search for lower electronic states. A charged cell is corrected to a lone defect by our own form of the dielectric-slab correction (after Komsa and others, Phys. Rev. X 4, 031044), with r²SCAN+rVV10's static polarisabilities and the far atoms' potentials.", "lab_check_and_known_error": "This kind missed its lab check for levels, sites and ionisation energies, and passed it for the type of doping. The levels were measured by tunnelling in Mo and W dichalcogenides on substrates, while these sheets are free, and are themselves uncertain by 0.1 to 0.35 eV. With spin–orbit shifts added, HSE06's one-electron levels missed 21 measured depths by 0.30 eV on average (14% of the gap, against a mark of 10%), mostly by being shallower, and ordered 87% of clearly different pairs rightly. Its charge transition levels missed 12 by 0.29 eV (15%), the screened hybrid's by 0.27 (14%), and both ordered only 55% rightly. HSE06 had the measured type of doping in 24 of 26 cases, and the site, shape or spin in 10 of 14, some of them measured on thicker crystals, and two hosts' ionisation energies missed by 3% on average. Before doubtful measurements were set aside those were 25 of 29, 10 of 15 and, for three hosts, 6%. No formation energy was checked against a measurement. In r²SCAN+rVV10, and mostly in Mo and W dichalcogenides, a cell about twice as large moved formation energies and levels by 0.02 eV on average (under 1% of the mean energy or gap), though a shallow carrier's can move by 0.2. In that functional VASP repeated 49 formation energies to 0.02 eV on average (0.7% of their mean size), and 99 levels to under 0.01 eV (0.3% of the gap). In 59 cases from across this kind, a search with three times the starts found an HSE06 state that was over 0.1 eV lower (4% of a typical gap) at 10 of 195 charges, by up to 0.85 eV, though at none in a Mo or W dichalcogenide.", "definitions": "A defect counts as named while its guests stay near their sites and no other atom leaves its own by most of a bond. Other defects of the same atoms, such as swaps, weren't searched in full. Charge transition levels are thermodynamic, between the lowest shapes and spins found at each charge, and include the weakly screened energy of charging a sheet in vacuum. Of the band gaps, only the screened hybrid's and G₀W₀'s have that energy too, so a level just beyond another method's edge (a negative depth) can be inside a free sheet's gap. The screened hybrid's depths can be a few tenths of an eV too large, as its gap is mostly wider than G₀W₀'s and lacks spin–orbit coupling. A substrate or a dielectric would narrow the gap, and make donors and acceptors shallower. A carrier spreads over the cell if its mean weight on the outer half of the atoms is over 60% of that on all. A charge that is only such a carrier isn't counted, and a method that doesn't hold a charge has no value for its levels. A defect that is positive at mid-gap acts as a donor, and one that is negative as an acceptor, while a neutral one may still be a deep trap. There two charges are given where a level lies within 0.1 eV, and a neutral defect's spread carrier counts as given up. The screening length is 2π times the in-plane polarisability. One-electron levels are Kohn–Sham eigenvalues above that method's valence band, aligned by the far atoms with no charge correction. They're among the ten bands on either side of the last filled one, less those that spread over the cell. Without spin or spin–orbit coupling each holds two electrons. HSE06's solid reservoirs have r²SCAN+rVV10's cells, which are scaled to its own minimum unless they hold layers, chains or molecules. In a limit that is rich in one of the host's elements, the monolayer sets the other's, and no further compound is considered. A method in which the monolayer is unstable against its elements has no such limits. Heights count from the bent sheet, and nearest atoms are in Å from the defect's middle, with z along the normal. Moments are Hirshfeld's. A small v is a vacancy.", "notes": ["At the charge +2, r²SCAN+rVV10 didn't hold a further hole at the defect.", "At the charge +1, r²SCAN+rVV10 didn't hold a further hole at the defect.", "In HSE06 the level to the charge -2 lies well inside the conduction band, and isn't listed."], "host_values": {"lattice_constants_Å": {"HSE06": [3.159], "r²SCAN+rVV10": [3.17], "rev-vdW-DF2": [3.173]}, "bonds_in_HSE06_Å": {"W–S": [2.4]}, "band_gap_eV": {"HSE06": 2.36, "screened hybrid": 2.93, "r²SCAN+rVV10": 1.97, "rev-vdW-DF2": 1.86, "r²SCAN+rVV10 with spin–orbit coupling": 1.71, "G₀W₀ from r²SCAN, on HSE06's structure": 2.7}, "valence_band_from_the_vacuum_eV": {"HSE06": -6.11, "screened hybrid": -6.43, "r²SCAN+rVV10": -5.95, "rev-vdW-DF2": -5.93, "r²SCAN+rVV10 with spin–orbit coupling": -5.72}, "static_screening_length_in_r²SCAN+rVV10_Å": 37.7, "formation_energy_eV_per_formula_unit": {"HSE06": -2.74, "r²SCAN+rVV10": -2.55, "rev-vdW-DF2": -2.49}}, "formation_energy_when_neutral_eV": {"from α-S": {"HSE06": 5.94, "r²SCAN+rVV10": 5.97, "rev-vdW-DF2": 5.67}, "W-rich": {"HSE06": 3.2, "r²SCAN+rVV10": 3.42, "rev-vdW-DF2": 3.18}, "S-rich": {"HSE06": 5.94, "r²SCAN+rVV10": 5.97, "rev-vdW-DF2": 5.67}}, "energy_to_part_it_into_its_two_neutral_defects_eV": {"HSE06": 0.17, "r²SCAN+rVV10": 0.22, "rev-vdW-DF2": 0.22}, "charge_with_the_Fermi_level_at_mid_gap": {"HSE06": "0", "screened hybrid": "0", "r²SCAN+rVV10": "0", "rev-vdW-DF2": "0"}, "charges_stable_within_the_gap": {"HSE06": [0, -1], "screened hybrid": [0, -1]}, "charge_transition_levels": [{"transition": "(0/-1)", "from_the_vacuum_eV": {"HSE06": -4.2, "screened hybrid": -4.23, "r²SCAN+rVV10": -4.24, "rev-vdW-DF2": -4.27, "r²SCAN+rVV10 with spin–orbit coupling": -4.24}, "above_the_valence_band_eV": {"HSE06": 1.91, "screened hybrid": 2.2, "r²SCAN+rVV10": 1.72, "rev-vdW-DF2": 1.66, "r²SCAN+rVV10 with spin–orbit coupling": 1.48}, "below_the_conduction_band_eV": {"HSE06": 0.45, "screened hybrid": 0.73, "r²SCAN+rVV10": 0.26, "rev-vdW-DF2": 0.2, "r²SCAN+rVV10 with spin–orbit coupling": 0.23}}], "agreement_of_the_methods": "HSE06, r²SCAN+rVV10 and rev-vdW-DF2 agree on the sign of the formation energy from the elements, and span 0.30 eV, or 5% of the largest. HSE06, screened hybrid, r²SCAN+rVV10 and rev-vdW-DF2 agree on its charge at mid-gap. From the vacuum, the 4 functionals' (0/-1) levels span 0.07 eV, or 3% of HSE06's gap.", "states": [{"charge": 0, "method": "HSE06", "net_spin_μB": 0, "structure": "A site of S is empty, and around it W–W is 2.83 Å, against 3.16 Å in the perfect sheet. A site of S is empty, and around it W–W is 2.83 Å, against 3.16 Å in the perfect sheet. The two sites are 3.12 Å apart, one above the other.", "one_electron_levels_in_the_gap_eV": {"HSE06": ["1.87 (×2): empty, 67% on W, 33% on S"], "r²SCAN+rVV10 with spin–orbit coupling": ["1.11 (×2): empty", "1.38 (×2): empty"]}, "nearest_atoms": ["W 0.00 -1.63 0.00", "W -1.42 0.82 0.00", "W 1.42 0.82 0.00", "S -1.54 2.63 1.55", "S 1.51 -2.64 1.55", "S 1.53 2.63 1.55", "S 1.53 2.63 -1.55", "S -1.53 2.63 -1.55", "S 1.51 -2.64 -1.55", "S 3.04 0.02 1.56", "S -3.04 0.02 -1.56", "S -1.51 -2.64 1.55", "S -1.51 -2.64 -1.56", "S 3.04 0.02 -1.55", "S -3.04 0.02 1.55"]}, {"charge": -1, "method": "HSE06", "net_spin_μB": 1, "structure": "A site of S is empty, and around it W–W is 2.77 (×2) and 2.97 Å, against 3.16 Å in the perfect sheet. A site of S is empty, and around it W–W is 2.77 (×2) and 2.97 Å, against 3.16 Å in the perfect sheet. The two sites are 3.12 Å apart, one above the other. Of the host's atoms, these have drawn together: W–W from 3.16 to 2.77 Å and W–W from 3.16 to 2.78 Å.", "largest_moments_μB": ["W 0.35", "W 0.34", "W -0.07"], "one_electron_levels_in_the_gap_eV": {"HSE06": ["1.20: up, filled, 67% on W, 34% on S", "0.08: down, filled, 69% on W, 31% on S", "2.11: down, empty, 66% on W, 34% on S"], "r²SCAN+rVV10 with spin–orbit coupling": ["1.02: filled", "1.41: empty"]}, "charge_correction_eV": 0.79, "nearest_atoms": ["W -0.01 -1.58 0.00", "W -1.48 0.76 0.00", "W 1.48 0.77 0.00", "S 1.51 -2.62 1.55", "S 1.51 -2.62 -1.55", "S -1.52 -2.62 1.55", "S -1.52 -2.62 -1.55", "S -1.54 2.61 1.55", "S -1.54 2.61 -1.54", "S 1.55 2.61 1.55", "S 1.55 2.61 -1.55", "S 3.09 0.01 1.57", "S 3.09 0.01 -1.57", "S -3.09 0.01 1.57", "S -3.09 0.01 -1.57"]}], "run_times": ["r²SCAN+rVV10 single point in our DFT code (48 atoms): 13 s on 4 vCPUs (AMD EPYC).", "r²SCAN+rVV10 rough relaxations of the search, up to eight in turn, in our DFT code, 14 runs (46 atoms): 15 to 507 s each on 4 vCPUs (AMD EPYC, Intel Xeon).", "relaxations with a learned potential, and not DFT (46 atoms): 4 s on one shared H100.", "relaxations with the learned potential PET-MAD, and not DFT (46 atoms): 147 s on 16 vCPUs (AMD EPYC).", "r²SCAN+rVV10 single point in our DFT code, 5 runs (106 to 108 atoms): 21 to 39 s each on 16 vCPUs (AMD EPYC).", "r²SCAN+rVV10 relaxation in our DFT code, 8 runs (106 atoms): 29 to 77 s each on 16 vCPUs (AMD EPYC, Intel Xeon).", "HSE06 single point in our DFT code (108 atoms): 15 s on one H200.", "HSE06 relaxation in our DFT code (106 atoms): 12 s on one H100.", "HSE06 relaxation in our DFT code, 3 runs (106 atoms): 14 to 23 s each on one H200.", "HSE06 search for a lower electronic state in our DFT code, 2 runs (106 atoms): 35 s each on one H200.", "r²SCAN+rVV10 search for a lower electronic state in our DFT code, 3 runs (106 atoms): 124 to 171 s each on 16 vCPUs (AMD EPYC).", "screened hybrid single point in our DFT code (108 atoms): 20 s on one H200.", "screened hybrid single point with a search for a lower electronic state in our DFT code, 3 runs (106 atoms): 35 to 70 s each on one H200.", "rev-vdW-DF2 single point in our DFT code (108 atoms): 19 s on 16 vCPUs (AMD EPYC).", "rev-vdW-DF2 relaxation with a search for a lower electronic state in our DFT code, 3 runs (106 atoms): 39 to 108 s each on 16 vCPUs (AMD EPYC).", "r²SCAN+rVV10 spin–orbit single point in our DFT code (108 atoms): 9 s on one H200.", "r²SCAN+rVV10 spin–orbit single point with a search for a lower electronic state in our DFT code (106 atoms): 15 s on one H100.", "r²SCAN+rVV10 spin–orbit single point with a search for a lower electronic state in our DFT code, 2 runs (106 atoms): 16 to 29 s each on one H200.", "HSE06 search for a lower electronic state in our DFT code (106 atoms): 44 s on one H100."]}